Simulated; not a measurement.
{"formula": "Na2GeSe3", "space_group": "P2_1/c", "property": "effective masses", "method": {"name": "r²SCAN+rVV10 without spin–orbit coupling or phonons, as the bare bands' conductivity masses, averaged over each edge's carriers at 300 K", "program": "The DFT code and BoltzTraP2 26.3.1", "known_error": "In our tests against HSE06 with spin–orbit coupling, r²SCAN's mean masses were 8% off for the electrons of 12 semiconductors and 13% off for the holes of nine, which were mostly too light."}, "notes": ["A carrier's mass is the harmonic mean over directions.", "The distance to the next band is the least at one k-point, among the states within 0.1 eV of the edge.", "The remaining notes are on the crystal's structure and ground state.", "The gap in r²SCAN+rVV10 is typically 20 to 30% too narrow, by our tests."], "caution": "The crystal's structure or ground state is in some doubt; see the notes after the results.", "values": {"electron_mass_mₑ": 0.46, "electron_masses_by_direction_mₑ": {"at 2° from the normal to the bc plane": 0.36, "along b": 0.48, "at 2° from c": 0.61}, "electron_density_of_states_mass_mₑ": 0.43, "effective_density_of_conduction_states_at_300_K_per_cm3": 7e+18, "conduction_bottom_at": "Γ", "distance_to_the_next_conduction_band_eV": 0.25, "hole_mass_mₑ": 0.79, "hole_masses_by_direction_mₑ": {"at 3° from c": 0.38, "along b": 1.2, "at 3° from the normal to the bc plane": 3.5}, "hole_density_of_states_mass_mₑ": 1.1, "effective_density_of_valence_states_at_300_K_per_cm3": 2.7e+19, "valence_top_at": "Γ", "distance_to_the_next_valence_band_eV": 0.09}, "structure": {"cell": {"a": 7.046, "b": 15.968, "c": 6.041, "beta": 113.84}, "sites": [["Na", "4e", 0.0674, 0.1662, 0.0269], ["Na", "4e", 0.2774, 0.5251, 0.1652], ["Ge", "4e", 0.4671, 0.1688, 0.6527], ["Se", "4e", 0.116, 0.1463, 0.5508], ["Se", "4e", 0.3054, 0.5597, 0.6651], ["Se", "4e", 0.4515, 0.6917, 0.1924]], "relaxed_in": "r²SCAN+rVV10", "starting_structure": "a calculated one from the Materials Project"}, "ground_state": {"method": "r²SCAN+rVV10", "program": "dft", "energy_above_hull_meV_per_atom": 0, "magnetic_order": "none"}, "notes_on_the_results": {"notes": ["The remaining notes are on the crystal's structure and ground state.", "Learned potentials relaxed some other structures of this formula and put them higher, and DFT didn't calculate them, so one may still be lower."]}, "run_times": {"this_property": ["r²SCAN+rVV10 single point with band energies, 6 runs (24 atoms, 20 k-points): from 17 s (bands at 33 k-points) to 68 s (bands at 320 k-points) on 16 vCPUs (AMD EPYC), summing to 5.4 min.", "BoltzTraP2, band interpolation and Boltzmann transport (24 atoms, 10 bands, 716 irreducible k-points): 19 s on 4 vCPUs (AMD EPYC).", "Together these used 88 vCPU-minutes."]}}